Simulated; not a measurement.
{"formula": "Li2PbTiO4", "space_group": "Pmn2_1", "property": "effective masses", "method": {"name": "r²SCAN without spin–orbit coupling or phonons, as the bare bands' conductivity masses, averaged over each edge's carriers at 300 K", "program": "The DFT code and BoltzTraP2 26.3.1", "known_error": "Without spin–orbit coupling, masses in compounds of Tl, Pb, Bi, Po or At can be far off, and in our tests on two lead chalcogenides were about four times the measured ones or more."}, "notes": ["A carrier's mass is the harmonic mean over directions.", "The distance to the next band is the least at one k-point, among the states within 0.1 eV of the edge.", "Spin–orbit coupling on its heavy atoms can change the masses markedly.", "Coordinates of k are in the reciprocal axes of the conventional cell.", "The remaining notes are on the crystal's structure and ground state.", "In a wide-gap oxide of Ti, V, Nb, Ta, Mo or W, the gap in r²SCAN is typically 0 to 15% below the measured edge of absorption, by our tests.", "With spin–orbit coupling a gap in r²SCAN is usually too narrow, so it needn't be nearer the real one than the gap without."], "values": {"electron_mass_mₑ": 0.93, "electron_masses_by_direction_mₑ": {"along b": 0.66, "along a": 0.73, "along c": 2.9}, "electron_density_of_states_mass_mₑ": 1.7, "effective_density_of_conduction_states_at_300_K_per_cm3": 5.6e+19, "conduction_bottom_at": "zone-boundary point k = (0.5, 0.5, 0)", "distance_to_the_next_conduction_band_eV": 0.0, "hole_mass_mₑ": 1.6, "hole_masses_by_direction_mₑ": {"along c": 0.92, "along a": 1.3, "along b": 13}, "hole_density_of_states_mass_mₑ": 6.6, "effective_density_of_valence_states_at_300_K_per_cm3": 4.2e+20, "valence_top_at": "zone-boundary point k = (0.5, 0.5, 0.5)", "distance_to_the_next_valence_band_eV": 0.0}, "structure": {"cell": {"a": 7.569, "b": 5.123, "c": 5.365}, "sites": [["Li", "4b", 0.2452, 0.1805, 0], ["Pb", "2a", 0, 0.2538, 0.4603], ["Ti", "2a", 0, 0.7112, 0.0085], ["O", "2a", 0, 0.3523, 0.033], ["O", "2a", 0, 0.8089, 0.3369], ["O", "4b", 0.1956, 0.8335, 0.8527]], "relaxed_in": "r²SCAN", "starting_structure": "a calculated one from the Alexandria database"}, "ground_state": {"method": "r²SCAN", "program": "dft", "energy_above_hull_meV_per_atom": 79, "magnetic_order": "none"}, "notes_on_the_results": {"notes": ["Two bands meet at the conduction bottom, to within 5 meV.", "Two bands meet at the valence top, to within 5 meV."]}, "run_times": {"this_property": ["r²SCAN single point with band energies, 2 runs (16 atoms, 54 k-points): 12 s (bands at 1 k-point) and 21 s (bands at 54 k-points) on 4 vCPUs (Intel Xeon).", "r²SCAN single point with band energies, 5 runs (16 atoms, 54 k-points): from 23 s to 31 s (both of those: bands at 320 k-points) on 16 vCPUs (Intel Xeon), summing to 2.2 min.", "BoltzTraP2, band interpolation and Boltzmann transport (16 atoms, 4 bands, 785 irreducible k-points): 22 s on 4 vCPUs (AMD EPYC).", "Together these used 39 vCPU-minutes."]}}